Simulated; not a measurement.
{"material": "amorphous SiO₂/largely crystalline HfO₂ with an oxide layer of 50% Ge and 50% V, at 3.6×10¹⁴ cations/cm²", "family": "thinner and thicker dipole layers between amorphous silica and largely crystalline hafnia", "design": {"dopant": "V", "codopant": "Ge", "share": 50, "cations": 4}, "added_cations_1e14_per_cm2": {"Ge": 1.81, "V": 1.81}, "method": "Learned potentials made this structure. NEP89 quenched the two films, and PET-MAD relaxed them, and then, with every mass set to 25 u, melted the middle of the stack at 5000 K, held it at 3200 K for 4.5 ps, cooled it to 1400 K in 9 ps and then to 100 K, and relaxed it. r²SCAN at 500 eV (PAW, Γ point, dipole correction) then relaxed it for up to 12 steps, towards 0.12 eV/Å. Atoms tagged 0 stayed where the potentials put them, and those tagged 2 moved as one body. The undoped stacks' and crystalline oxides' values were calculated beforehand in the DFT code, with the same PAW files. A threshold shift is the vacuum step of a blank, which is the same stack with a layer of HfO₂, less this stack's. The blank's layer has as many cations as this one. What HSE06 adds to the blank is taken from a blank with eight. No cell was tested for whether bonds still join the silica to the hafnia.", "check_against_measurements": "At this dose the method failed its check. With La, Al and Y, mean shifts from the blank were 0.165 V off, where predicting no shift gives 0.166, though the three came out in the measured order. From the stack with no layer, which wasn't the check's zero, they were 0.05 V off. The measured values were interpolated or scaled from other doses, and the other elements and quantities are unchecked at this one. No measured shift was compared for Ge. No measured shift was compared for V.", "limits": "There is no silicon channel, gate metal or fixed charge, and the layer was put at the interface by hand. The potentials have no explicit long-range electrostatics. PET-MAD's energies favour large dipoles more than r²SCAN's do, so it probably exaggerates differences between layers. The slab's free faces can set its gap. The melt's height is fixed by an assumed volume for each oxide, which the added thickness mostly repeats.", "note": "This is one small glass. Its step scatters from glass to glass by 0.6 to 1.2 V, depending on the layer, so only the mean of many is a prediction. A state's shares are as the DFT code divides it among the atoms, and another division would give other shares.", "zero_of_the_shifts": "The blank only adds HfO₂ to HfO₂, which should shift nothing, yet its vacuum step lies 0.21 ± 0.05 V from that of the stack with no layer, for an unknown cause. So the zero of these shifts is unsure by about that much, and those from the blank were mostly more negative than the measured ones. This layer's mean shift is negative from the blank and positive from the stack with no layer, so the calculation doesn't show which way it moves a threshold.", "threshold_shift_of_all_cells_V": {"mean": -0.14, "standard_error": 0.072, "cells": 121, "mean_from_the_stack_with_no_layer": 0.063}, "r2SCAN": {"vacuum_step_hafnia_less_silica_eV": -2.349, "slab_gap_eV": 2.947, "highest_filled_state_shares": {"O": 0.95, "Si": 0.02, "Hf": 0.02, "Ge": 0.0, "V": 0.0}, "lowest_empty_state_shares": {"O": 0.28, "Si": 0.0, "Hf": 0.04, "Ge": 0.02, "V": 0.67}, "threshold_shift_V": 0.496, "largest_force_left_eV_per_angstrom": 0.048, "dopants": {"Ge": {"effective_coordination_number": 3.96, "oxygen_bond_angstrom": 1.748, "share_of_its_oxygens_on_Si": 0.25, "share_of_its_oxygens_on_Hf": 0.62}, "V": {"effective_coordination_number": 3.9, "oxygen_bond_angstrom": 1.704, "share_of_its_oxygens_on_Si": 0.25, "share_of_its_oxygens_on_Hf": 0.62}}, "Si_O_Si_bridges": 45, "oxygens_on_one_Si": 7, "O_O_bonds": 0}, "structure_from_the_learned_potentials": {"cell_angstrom": [10.5, 10.5, 28.0], "elements": "O O O O Si O Si O O O O O Si O O Si Si Si O Si Si O O O Si O Si O O Si O O O Si O O O O O Si Si O O Si O O O O O Si Si O O O O O O Si Si O Si O O O Si Si O O Si O O Si O O Hf Hf O O O O O O O O O Hf Hf O Hf O Hf Hf Hf Hf O O Hf O Hf O O O O O O O O Hf Hf O Hf Hf Hf O O O Hf O O O O O O Hf O Hf O O O O O O Hf Hf O O O Hf O O O O Hf Hf O O O Ge O O O V V O O Ge O", "tags": "1011000011011110101110010000111011011111000100010111010000001110010100101121121211222112121112222122121112122222112222212112111112122121111222121111111111111", "positions_angstrom": [[5.242, 7.66, 9.887], [8.443, 6.073, 7.735], [4.539, 3.975, 13.908], [4.81, 9.543, 11.622], [9.724, 2.888, 8.216], [2.887, 0.908, 7.921], [4.263, 3.494, 6.889], [10.034, 6.24, 5.725], [0.968, 8.868, 9.927], [10.437, 2.532, 11.644], [4.219, 4.968, 6.222], [9.069, 6.422, 10.488], [3.287, 1.878, 9.218], [4.779, 5.122, 9.902], [7.084, 8.934, 14.688], [7.697, 0.242, 5.746], [1.765, 2.257, 11.928], [8.454, 5.959, 6.102], [5.696, 1.198, 12.544], [2.635, 7.31, 12.138], [6.12, 4.596, 10.599], [3.634, 6.554, 8.084], [2.22, 6.694, 5.919], [2.14, 3.872, 12.119], [1.938, 1.7, 6.834], [7.77, 4.581, 5.512], [6.352, 8.117, 6.006], [4.83, 7.526, 5.861], [6.116, 3.023, 10.897], [4.42, 0.646, 11.653], [6.167, 5.429, 12.0], [3.028, 2.708, 6.133], [8.922, 8.882, 8.98], [8.79, 5.45, 9.203], [8.655, 2.882, 7.029], [9.371, 1.739, 9.309], [4.409, 1.106, 10.093], [2.009, 8.832, 12.229], [2.042, 2.164, 10.238], [9.609, 1.38, 10.847], [7.491, 9.409, 8.389], [9.236, 10.458, 5.303], [0.541, 7.594, 7.82], [0.598, 9.161, 11.468], [6.641, 9.567, 5.274], [3.904, 3.24, 8.481], [10.012, 4.357, 8.851], [6.608, 9.853, 9.661], [6.643, 8.289, 7.589], [4.114, 6.558, 9.607], [6.897, 2.16, 12.019], [8.354, 6.691, 13.264], [7.672, 0.173, 7.38], [7.219, 8.162, 11.507], [0.144, 10.117, 7.587], [0.609, 8.67, 5.419], [5.844, 3.1, 6.718], [0.024, 8.908, 8.668], [0.727, 7.261, 6.22], [7.322, 1.73, 5.194], [8.594, 7.337, 11.81], [3.033, 1.172, 12.309], [2.882, 6.864, 10.606], [1.306, 0.767, 5.662], [0.179, 10.134, 5.957], [5.969, 8.815, 10.73], [0.671, 2.4, 7.635], [3.637, 7.09, 16.804], [3.73, 6.478, 6.486], [7.495, 7.1, 5.46], [8.12, 1.213, 11.453], [7.357, 3.101, 6.1], [1.808, 4.597, 14.749], [5.352, 1.837, 19.081], [7.471, 7.128, 22.378], [1.689, 0.53, 18.744], [5.258, 5.282, 19.035], [8.618, 1.878, 22.806], [0.948, 1.402, 17.031], [8.945, 3.63, 20.993], [3.914, 6.85, 13.036], [7.961, 9.048, 19.052], [3.368, 5.375, 22.803], [0.971, 3.626, 20.8], [0.932, 8.878, 22.758], [9.378, 2.129, 17.479], [9.484, 2.538, 13.657], [8.62, 8.876, 22.806], [6.361, 3.47, 18.654], [6.219, 3.63, 20.793], [6.982, 7.383, 18.862], [3.774, 5.346, 17.598], [1.556, 3.631, 18.793], [7.471, 3.628, 22.379], [3.374, 8.882, 22.802], [6.178, 8.88, 22.747], [4.81, 8.88, 21.273], [8.08, 5.654, 18.878], [10.062, 8.879, 21.284], [3.373, 1.879, 22.802], [5.914, 6.029, 14.791], [3.69, 3.628, 20.985], [7.639, 3.11, 13.074], [5.238, 8.778, 19.144], [2.824, 9.699, 17.87], [3.694, 7.129, 20.993], [5.81, 10.343, 16.955], [4.81, 1.88, 21.272], [7.474, 0.127, 22.379], [0.929, 1.88, 22.761], [10.062, 1.879, 21.285], [2.224, 3.627, 22.383], [7.27, 0.23, 15.341], [7.86, 3.666, 17.099], [8.943, 7.132, 20.988], [6.174, 5.379, 22.75], [2.224, 7.128, 22.383], [6.22, 7.127, 20.791], [0.973, 7.131, 20.799], [8.978, 6.317, 16.231], [3.694, 0.131, 20.986], [8.757, 0.808, 14.239], [5.12, 3.81, 16.86], [2.228, 0.128, 22.384], [1.34, 6.512, 12.707], [6.842, 0.236, 18.7], [10.255, 4.201, 18.016], [10.452, 1.804, 19.202], [3.555, 1.923, 15.405], [0.926, 5.383, 22.751], [7.405, 4.737, 9.638], [8.616, 5.381, 22.802], [4.807, 5.378, 21.275], [4.493, 8.798, 17.326], [6.178, 1.881, 22.746], [6.376, 7.517, 17.023], [2.5, 5.301, 19.092], [1.594, 2.667, 15.521], [8.352, 0.459, 17.017], [8.946, 0.128, 20.993], [0.972, 0.127, 20.803], [6.221, 0.128, 20.793], [7.525, 7.081, 15.028], [10.058, 5.382, 21.278], [7.844, 2.001, 18.944], [10.089, 4.541, 13.303], [1.147, 2.068, 13.615], [5.094, 5.576, 13.362], [0.085, 0.184, 11.356], [2.463, 3.854, 16.995], [9.844, 8.348, 12.016], [1.2, 4.87, 13.209], [4.871, 2.952, 15.313], [2.711, 2.035, 19.158], [6.212, 1.992, 15.153], [8.865, 5.095, 17.412], [10.005, 2.906, 15.589]]}, "structure_after_r2SCAN": {"cell_angstrom": [10.5, 10.5, 28.0], "elements": "O O O O Si O Si O O O O O Si O O Si Si Si O Si Si O O O Si O Si O O Si O O O Si O O O O O Si Si O O Si O O O O O Si Si O O O O O O Si Si O Si O O O Si Si O O Si O O Si O O Hf Hf O O O O O O O O O Hf Hf O Hf O Hf Hf Hf Hf O O Hf O Hf O O O O O O O O Hf Hf O Hf Hf Hf O O O Hf O O O O O O Hf O Hf O O O O O O Hf Hf O O O Hf O O O O Hf Hf O O O Ge O O O V V O O Ge O", "tags": "1011000011011110101110010000111011011111000100010111010000001110010100101121121211222112121112222122121112122222112222212112111112122121111222121111111111111", "positions_angstrom": [[5.287, 7.649, 9.907], [8.443, 6.073, 7.735], [4.849, 4.067, 14.046], [4.884, 9.57, 11.638], [9.724, 2.888, 8.216], [2.887, 0.908, 7.921], [4.263, 3.494, 6.889], [10.034, 6.24, 5.725], [0.997, 8.89, 9.907], [10.552, 2.547, 11.724], [4.219, 4.968, 6.222], [9.108, 6.432, 10.483], [3.323, 1.871, 9.213], [4.814, 5.118, 9.936], [7.471, 8.997, 14.786], [7.697, 0.242, 5.746], [1.897, 2.302, 11.94], [8.454, 5.959, 6.102], [5.8, 1.221, 12.562], [2.734, 7.347, 12.136], [6.174, 4.623, 10.626], [3.634, 6.554, 8.084], [2.22, 6.694, 5.919], [2.285, 3.926, 12.094], [1.938, 1.7, 6.834], [7.77, 4.581, 5.512], [6.352, 8.117, 6.006], [4.83, 7.526, 5.861], [6.216, 3.065, 10.985], [4.531, 0.682, 11.654], [6.276, 5.485, 12.009], [3.028, 2.708, 6.133], [8.923, 8.873, 8.982], [8.812, 5.461, 9.196], [8.655, 2.882, 7.029], [9.418, 1.786, 9.37], [4.474, 1.133, 10.089], [2.091, 8.862, 12.206], [2.098, 2.16, 10.256], [9.701, 1.414, 10.899], [7.491, 9.409, 8.389], [9.236, 10.458, 5.303], [0.541, 7.594, 7.82], [0.671, 9.182, 11.454], [6.641, 9.567, 5.274], [3.904, 3.24, 8.481], [10.012, 4.357, 8.851], [6.633, 9.86, 9.672], [6.643, 8.289, 7.589], [4.153, 6.554, 9.601], [7.019, 2.19, 12.082], [8.471, 6.704, 13.268], [7.672, 0.173, 7.38], [7.274, 8.168, 11.525], [0.144, 10.117, 7.587], [0.609, 8.67, 5.419], [5.844, 3.1, 6.718], [0.024, 8.908, 8.668], [0.727, 7.261, 6.22], [7.322, 1.73, 5.194], [8.663, 7.353, 11.803], [3.148, 1.213, 12.323], [2.928, 6.87, 10.612], [1.306, 0.767, 5.662], [0.179, 10.134, 5.957], [6.018, 8.811, 10.741], [0.671, 2.4, 7.635], [3.986, 7.16, 16.979], [3.73, 6.478, 6.486], [7.495, 7.1, 5.46], [8.219, 1.227, 11.51], [7.357, 3.101, 6.1], [2.087, 4.676, 14.754], [5.789, 1.907, 19.202], [7.961, 7.196, 22.489], [2.098, 0.614, 18.817], [5.687, 5.349, 19.136], [9.109, 1.947, 22.917], [1.332, 1.517, 17.125], [9.435, 3.698, 21.104], [4.028, 6.898, 13.026], [8.38, 9.099, 19.129], [3.858, 5.443, 22.914], [1.461, 3.694, 20.911], [1.422, 8.946, 22.87], [9.777, 2.195, 17.588], [9.686, 2.623, 13.75], [9.11, 8.945, 22.917], [6.782, 3.542, 18.761], [6.709, 3.699, 20.904], [7.381, 7.446, 18.938], [4.171, 5.401, 17.704], [1.944, 3.684, 18.852], [7.961, 3.697, 22.49], [3.864, 8.95, 22.913], [6.668, 8.948, 22.858], [5.3, 8.949, 21.384], [8.479, 5.726, 18.935], [10.552, 8.947, 21.395], [3.864, 1.947, 22.913], [6.049, 6.273, 14.805], [4.18, 3.697, 21.096], [7.811, 3.106, 13.142], [5.66, 8.832, 19.249], [3.247, 9.785, 17.985], [4.185, 7.197, 21.104], [6.217, 10.402, 17.083], [5.3, 1.949, 21.383], [7.964, 0.195, 22.49], [1.42, 1.948, 22.872], [10.552, 1.948, 21.396], [2.714, 3.695, 22.494], [7.64, 0.275, 15.467], [8.224, 3.711, 17.19], [9.433, 7.2, 21.099], [6.664, 5.448, 22.861], [2.714, 7.197, 22.494], [6.711, 7.195, 20.902], [1.463, 7.2, 20.91], [9.275, 6.318, 16.224], [4.184, 0.2, 21.097], [9.098, 0.86, 14.344], [5.49, 3.84, 16.945], [2.718, 0.196, 22.495], [1.464, 6.552, 12.765], [7.277, 0.301, 18.803], [10.624, 4.279, 18.116], [10.891, 1.896, 19.314], [3.842, 2.001, 15.487], [1.416, 5.451, 22.862], [7.427, 4.756, 9.633], [9.106, 5.45, 22.913], [5.298, 5.446, 21.386], [4.89, 8.858, 17.435], [6.668, 1.95, 22.857], [6.742, 7.56, 17.104], [2.927, 5.32, 19.207], [1.9, 2.78, 15.558], [8.746, 0.53, 17.13], [9.437, 0.197, 21.104], [1.462, 0.196, 20.914], [6.712, 0.196, 20.904], [7.78, 7.119, 15.078], [10.548, 5.45, 21.389], [8.276, 2.073, 19.07], [10.266, 4.615, 13.408], [1.355, 2.191, 13.665], [5.265, 5.688, 13.402], [0.174, 0.208, 11.372], [2.803, 3.971, 17.037], [9.918, 8.363, 11.995], [1.384, 4.905, 13.24], [5.191, 2.991, 15.403], [3.134, 2.109, 19.216], [6.5, 1.984, 15.209], [9.237, 5.148, 17.459], [10.316, 2.982, 15.685]]}, "run_times": ["melt and quench of 2 cells with the learned potential PET-MAD, 64 runs (157 atoms): 1,964 to 4,456 s each on 4 vCPUs (AMD EPYC, Intel Xeon).", "r²SCAN relaxation, 128 runs (157 atoms): 90 to 927 s each on 16 vCPUs (AMD EPYC, Intel Xeon).", "HSE06 single point, 4 runs (157 atoms): 409 to 701 s each on 16 vCPUs (AMD EPYC)."]}